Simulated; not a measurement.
{"title": "HCl breaking the Si–Si back bond of (*Ge)(*Si)(*SiH)SiH, on Si(100)-(2×1), with one H on each dimer atom", "sort": "cleavage of a back bond", "process": "chemical etching, by neutral molecules or atoms in a vacuum, with no ions, light or solvent", "equation": "(*Ge)(*Si)(*SiH)SiH + HCl(g) → (*Ge)(*SiH)SiHCl + *SiH", "notation": "A star marks an atom that is bound to the rest of the solid, a dot a dangling bond, and (g) one molecule or atom in the gas.", "surface": "Si(100)-(2×1), with one H on each dimer atom. Ge took the place of one of the Si atoms that bind the reacting atom to the solid.", "molecules": ["HCl, hydrogen chloride"], "series": [{"series": "A molecule breaks one of a surface atom's bonds (the proton's relay: none; the surface: Si(100)-(2×1), with one H on each dimer atom; the site: 1; the bond: to *Si (a back bond); the atom's end groups: H; the atom's bonds to the solid: 3; the atom's replaced neighbours: 1 Ge)", "what_changes": "the etchant", "here": "HCl"}, {"series": "A molecule breaks one of a surface atom's bonds (the etchant: HCl; the proton's relay: none; the surface: Si(100)-(2×1), with one H on each dimer atom; the site: 1; the atom's end groups: H; the atom's bonds to the solid: 3; the atom's replaced neighbours: 1 Ge; the kind of bond: one to the solid)", "what_changes": "the bond", "here": "to *Si (a back bond)"}, {"series": "A molecule breaks one of a surface atom's bonds (the etchant: HCl; the proton's relay: none; the surface: Si(100)-(2×1), with one H on each dimer atom; the site: 1; the atom's end groups: H; the atom's bonds to the solid: 3; the kind of bond: one to the solid)", "what_changes": "the atom's replaced neighbours, and where an atom has unlike bonds the one that breaks", "here": "1 Ge, bond to *Si (a back bond)"}], "method": {"slab": "The slab was cut from the bulk crystal, with 7 atomic layers and an H-capped back. The lowest 2 layers and their H are held. For this record DFT relaxed all but the 32 held atoms of the slab's 80 (GeSi₅₅H₂₄), in a periodic cell of 10.87 by 10.87 Å at 90° (1.18 nm²) that is 25 Å high.", "dft": "Plane-wave PAW DFT, with a cutoff of 510 eV (around which the plane waves fade out), a 2×2 mesh of k-points shifted from Γ by 0.5 and 0.5 of a step, Gaussian smearing of 0.01 eV and a dipole correction. Each gas is one molecule in a box, at the same cutoff. Structures were converged on r²SCAN+rVV10's own forces, to 0.03 eV/Å unless a doubt says otherwise, by our optimiser, in which a learned potential only chooses the next point. Each energy is then a single point with a search for lower electronic states, magnetic ones included. The values in HSE06-D3(BJ), rev-vdW-DF2, RPBE and ωB97M-V are such single points on r²SCAN+rVV10's structures, and not those methods' own minima or saddles. RPBE has no dispersion term, so can put a state that dispersion binds, as it does a large adsorbed molecule, far too high.", "search": "Paths were searched with the potential PET-MAD (PET-MAD-S 1.6, learned from r²SCAN without spin), with D3(BJ) added. From 1 choice of reacting atoms it relaxed 284 poses with the bonds half made, tried to climb from 5 of them to saddles, and drove the bonds from 78 other starts, and found 3 paths, repeats included. One of the lowest paths was then tried in DFT. Each saddle has a negative curvature in DFT, and was followed down on both sides. A lower path, or another reaction altogether, may exist. Any barrier between the gas and the path's start wasn't searched for in DFT. Beside those counts, a second search from 22 new starts, with another learned potential, offered DFT no further path.", "zero_point_terms": "They are harmonic, from the vibrations of 12 atoms at and around the reacting bonds, with all the others held.", "warnings": "The optimiser's points go through the program's interface for dynamics, which can warn of a trajectory's energy whenever the search jumps to an unrelated structure. A real change of electronic state at a given structure shows against its single point, and is then listed as a doubt."}, "known_errors": ["Where 17 saddles from the same search were set against experiments, mostly for small molecules on silicon and metals, r²SCAN+rVV10's energy from the gas was off by 0.38 eV on average (70% of their mean size), and too low in 16. Against seven measured activation energies of eliminations from silanes, halodisilanes and germanes in the gas, r²SCAN+rVV10 with zero-point terms was off by 0.18 eV on average (8%), and missed our mark on the changes between like reactions (0.28 eV off, or about 100% of their mean size). On those molecules ωB97M-V (7%) and CCSD(T) (5%) met our marks. The highest step of one atom's removal didn't predict the measured activation energies of eight whole etches of Si and SiO₂, and missed our mark. Three of those, all by halogens or their atoms, had a stage for which no path to a stable product was found, and the other five were off by 0.8 eV on average (about 80%).", "In a random 44 steps with a whole barrier, a harder search from another seed moved that by a mean 0.04 eV (3%), and lowered no highest saddle by over 0.05 eV, but in two it found only a barrier 0.3 or 0.5 eV (5 or 48%) higher. Of eight with a partial or stray path, it lowered one by 1.05 eV (75% of those barriers' mean). Of 11 with no barrier, it gave a saddle in one. ", "Energies are electronic ones, extrapolated to no smearing, with no zero-point, thermal or entropy terms and no spin–orbit coupling. They hold for this slab and coverage, and the slab's size wasn't varied for this case."], "doubts": ["This is the flat monohydride, whereas a wafer that was last cleaned in HF is rougher and richer in H.", "Some of these results are doubtful; see the notes after them."], "reacting_bonds": {"mechanism_searched": "The reacting Si atom gains Cl, and the Si atom from which it parts gains H.", "site_and_mechanism": "directly", "bonds_to_form": ["Si49–Cl81", "Si41–H82"], "bonds_to_break": ["Cl81–H82", "Si49–Si41"]}, "outcome": "Two saddles were found on the path.", "values": [{"quantity": "barrier"}, {"quantity": "saddle's energy from the gas"}, {"quantity": "reverse barrier"}, {"quantity": "largest rise"}, {"quantity": "adsorption energy", "definition": "The energy of the path's start less that of the reactants apart. It's negative where the gas binds, before it reacts. Only places near the reacting sites were searched.", "eV": {"r²SCAN+rVV10": -0.17, "HSE06-D3(BJ)": -0.22, "rev-vdW-DF2": -0.17, "RPBE": 0.15, "ωB97M-V": -0.19}, "agreement": "The slab's 4 methods with dispersion agree on the sign, and span 0.05 eV, or 29% of r²SCAN+rVV10's value. RPBE, without dispersion, has the opposite sign to r²SCAN+rVV10.", "zero_point_term_to_add_eV": {"r²SCAN+rVV10": 0.03}}, {"quantity": "reaction energy", "definition": "The energy of the path's end less that of the reactants apart. It's negative where the step releases energy. The product is the minimum in which this path ends, and may not be the lowest.", "eV": {"r²SCAN+rVV10": -0.25, "HSE06-D3(BJ)": -0.23, "rev-vdW-DF2": -0.23, "RPBE": 0.18, "ωB97M-V": -0.31}, "agreement": "The slab's 4 methods with dispersion agree on the sign, and span 0.08 eV, or 32% of r²SCAN+rVV10's value. RPBE, without dispersion, has the opposite sign to r²SCAN+rVV10.", "zero_point_term_to_add_eV": {"r²SCAN+rVV10": 0.07}}, {"quantity": "reaction energy to the lowest product found", "definition": "The same equation's energy, to the lowest product found, which was built from another form of it by exchanging the places of unlike groups on one or two atoms, and relaxed by DFT. No path to that product was calculated. This case's series take this value. Its route or site: directly. In it Si41 is bonded to H82, Si37, Si34 and Si50; Si49 is bonded to H73, Cl81, Si52 and Ge48; Cl81 is bonded to Si49; H82 is bonded to Si41.", "eV": {"r²SCAN+rVV10": -0.3, "HSE06-D3(BJ)": -0.27, "rev-vdW-DF2": -0.29, "RPBE": 0.14, "ωB97M-V": -0.36}, "agreement": "The slab's 4 methods with dispersion agree on the sign, and span 0.09 eV, or 30% of r²SCAN+rVV10's value. RPBE, without dispersion, has the opposite sign to r²SCAN+rVV10."}], "notes": ["Where two minima follow each other on the path, the saddle between them wasn't located. They can differ in conformation or in bonding."], "states": {"about": "All of these are r²SCAN+rVV10's, unless a key names another method. An atom's number is its place in the cell, and a bonded neighbour is any atom within about 1.3 times the sum of the covalent radii, which at a saddle can be a mere contact. Energies count from the surface before the step, with any arriving gas far away. An imaginary wavenumber is from DFT's curvature along a direction that the optimiser's model gave, so its size is a lower limit. Stiff vibrations are the harmonic ones above 1300 cm⁻¹, of the atoms around the reacting bonds alone. Bader's charges are left out where their basins were doubtful, and on a slab with covalent bonds between like atoms, where their signs can mislead. Löwdin's are on another scale, and are too positive by the electrons that their orbitals miss, as their mean shows. A slab's gap and edges are those of the whole thin slab at its k-points, surface states and underside included, so they aren't the material's own. Those points omit Γ, so they can overstate even the slab's gap, and serve only to compare states. Where a molecule has no bound empty level, its LUMO is a state of its box. The dipole is the whole cell's, and is positive where its positive end is on top.", "in_order": [{"state": "the surface before the step", "is": "a minimum", "lengths_Å": {"Si49–Si41": 2.35}, "stiff_vibrations_per_cm": [2155, 2159, 2163], "bonded_neighbours_Å": {"Si41": "Si37 2.35, Si49 2.35, Si50 2.35, Si34 2.38", "Si49": "H73 1.49, Si41 2.35, Si52 2.41, Ge48 2.39"}, "loewdin_charges_e": {"Si41": 0.01, "Si49": 0.18, "mean of all atoms": 0.04}, "gap_eV": {"r²SCAN+rVV10": 1.68, "HSE06-D3(BJ)": 2.11}, "band_edges_from_the_vacuum_eV": {"r²SCAN+rVV10": {"highest_filled": -5.23, "lowest_empty": -3.54}, "HSE06-D3(BJ)": {"highest_filled": -5.47, "lowest_empty": -3.36}}, "dipole_e_Å": 0.04}, {"state": "the arriving gas", "is": "a molecule of HCl", "lengths_Å": {"Cl81–H82": 1.28}, "stiff_vibrations_per_cm": [2972], "bonded_neighbours_Å": {"Cl81": "H82 1.28", "H82": "Cl81 1.28"}, "loewdin_charges_e": {"Cl81": -0.19, "H82": 0.28, "mean of all atoms": 0.05}, "homo_lumo_gap_eV": {"r²SCAN+rVV10": 7.77, "HSE06-D3(BJ)": 8.29}}, {"state": "the path's start", "is": "a minimum", "energy_eV": -0.17, "lengths_Å": {"Si49–Cl81": 4.03, "Si41–H82": 3.49, "Cl81–H82": 1.29, "Si49–Si41": 2.35}, "stiff_vibrations_per_cm": [2090, 2158, 2185, 2796], "bonded_neighbours_Å": {"Si41": "Si49 2.35, Si50 2.35, Si37 2.35, Si34 2.38", "Si49": "H73 1.49, Si41 2.35, Si52 2.40, Ge48 2.39", "Cl81": "H82 1.29", "H82": "Cl81 1.29"}, "loewdin_charges_e": {"Si41": 0.01, "Si49": 0.18, "Cl81": -0.19, "H82": 0.26, "mean of all atoms": 0.04}, "gap_eV": {"r²SCAN+rVV10": 1.68, "HSE06-D3(BJ)": 2.11}, "dipole_e_Å": -0.04}, {"state": "saddle 1", "is": "a saddle", "energy_eV": 1.17, "lengths_Å": {"Si49–Cl81": 3.44, "Si41–H82": 1.69, "Cl81–H82": 1.94, "Si49–Si41": 2.33}, "angles_deg": {"H82–Cl81–Si49": 64, "Si41–Si49–Cl81": 58, "Cl81–H82–Si41": 109, "Si49–Si41–H82": 100}, "imaginary_wavenumber_per_cm": 539, "stiff_vibrations_per_cm": [1349, 2163, 2210, 2214], "bonded_neighbours_Å": {"Si41": "H82 1.69, Si49 2.33, Si50 2.34, Si37 2.36, Si34 2.75", "Si49": "H73 1.48, Si41 2.33, Si52 2.39, Ge48 2.40", "Cl81": "none", "H82": "Si41 1.69, Si34 1.74"}, "loewdin_charges_e": {"Si41": 0.2, "Si49": 0.21, "Cl81": -0.5, "H82": 0.07, "mean of all atoms": 0.04}, "gap_eV": {"r²SCAN+rVV10": 1.7, "HSE06-D3(BJ)": 2.13}, "dipole_e_Å": -0.27, "other_bonds_since_the_reactants": "Si34–H82 formed"}, {"state": "intermediate 1", "is": "a minimum", "energy_eV": 0.55, "lengths_Å": {"Si49–Cl81": 3.29, "Si41–H82": 1.78, "Cl81–H82": 2.63, "Si49–Si41": 2.32}, "other_bonds_since_the_reactants": "Si34–H82 and Si41–Cl81 formed, and Si34–Si41 parted"}, {"state": "intermediate 2", "is": "a minimum", "energy_eV": 1.05, "lengths_Å": {"Si49–Cl81": 2.37, "Si41–H82": 1.64, "Cl81–H82": 2.93, "Si49–Si41": 2.31}, "other_bonds_since_the_reactants": "Si34–H82 formed, and Si34–Si41 parted"}, {"state": "saddle 2", "is": "a saddle", "energy_eV": 1.33, "lengths_Å": {"Si49–Cl81": 2.11, "Si41–H82": 1.55, "Cl81–H82": 3.3, "Si49–Si41": 2.74}, "angles_deg": {"H82–Cl81–Si49": 66, "Si41–Si49–Cl81": 83, "Cl81–H82–Si41": 74, "Si49–Si41–H82": 88}, "imaginary_wavenumber_per_cm": 337, "stiff_vibrations_per_cm": [1832, 1989, 2155, 2183], "bonded_neighbours_Å": {"Si41": "H82 1.55, Si37 2.33, Si50 2.34, Si49 2.74, Si34 2.84", "Si49": "H73 1.52, Cl81 2.11, Si52 2.40, Si41 2.74, Ge48 2.43", "Cl81": "Si49 2.11", "H82": "Si41 1.55, Si34 1.82"}, "loewdin_charges_e": {"Si41": 0.06, "Si49": 0.44, "Cl81": -0.26, "H82": -0.01, "mean of all atoms": 0.04}, "gap_eV": {"r²SCAN+rVV10": 1.37, "HSE06-D3(BJ)": 1.72}, "dipole_e_Å": -0.22, "other_bonds_since_the_reactants": "Si34–H82 formed"}, {"state": "the path's end", "is": "a minimum", "energy_eV": -0.25, "lengths_Å": {"Si49–Cl81": 2.08, "Si41–H82": 1.48, "Cl81–H82": 2.63, "Si49–Si41": 3.66}, "stiff_vibrations_per_cm": [2137, 2150, 2178, 2195], "bonded_neighbours_Å": {"Si41": "H82 1.48, Si37 2.34, Si34 2.34, Si50 2.34", "Si49": "H73 1.49, Cl81 2.08, Si52 2.38, Ge48 2.45", "Cl81": "Si49 2.08", "H82": "Si41 1.48"}, "loewdin_charges_e": {"Si41": 0.14, "Si49": 0.51, "Cl81": -0.24, "H82": -0.08, "mean of all atoms": 0.04}, "gap_eV": {"r²SCAN+rVV10": 1.77, "HSE06-D3(BJ)": 2.21}, "dipole_e_Å": -0.1}]}, "structures": {"about": "Positions in Å of the reacting groups and the atoms that hold them, with the vacuum along +z. The minima and saddles are r²SCAN+rVV10's. The slab is periodic in its plane, so two bonded atoms may be printed a cell apart.", "the path's start": "Si34 2.72 8.15 12.50; Si37 5.44 5.44 12.24; Si41 4.15 6.71 13.74; Ge48 1.43 4.01 13.75; Si49 3.26 4.92 14.98; Si50 5.97 7.64 14.92; Si52 4.95 3.21 14.94; H73 2.90 5.26 16.38; Cl81 2.68 8.15 17.31; H82 3.92 8.07 16.95", "saddle 1": "Si34 2.63 8.24 12.44; Si37 5.42 5.45 12.22; Si41 4.27 6.61 13.92; Ge48 1.44 4.02 13.76; Si49 3.28 4.84 15.07; Si50 6.05 7.64 15.04; Si52 4.98 3.16 14.94; H73 2.92 5.13 16.48; Cl81 2.71 8.11 15.94; H82 3.07 7.78 14.06", "saddle 2": "Si34 2.68 8.22 12.41; Si37 5.40 5.42 12.23; Si41 4.25 6.44 13.97; Ge48 1.43 4.01 13.82; Si49 3.13 4.46 15.49; Si50 5.95 7.67 14.99; Si52 5.07 3.13 15.01; H73 2.61 3.39 16.43; Cl81 2.97 6.00 16.91; H82 2.83 7.04 13.79", "the path's end": "Si34 2.72 8.22 12.40; Si37 5.42 5.42 12.23; Si41 4.18 6.85 13.61; Ge48 1.43 3.95 13.89; Si49 3.05 4.08 15.72; Si50 5.92 7.66 14.95; Si52 5.07 3.03 15.03; H73 2.53 3.04 16.64; Cl81 3.17 5.72 16.98; H82 3.25 5.98 14.37"}, "notes_on_the_results": {"doubts": ["Intermediate 2 lies 0.50 eV above intermediate 1. No path up to it was converged, so a higher saddle may lie there.", "By intermediate 1, Si34–Si41 parted too. The equation doesn't show that, and the energies include it."]}, "run_times": ["r²SCAN+rVV10 relaxation, with the learned potential PET-MAD choosing the steps, 8 runs (80 to 82 atoms): 33 to 157 s each on 16 vCPUs (AMD EPYC, AMD EPYC 9755, AMD EPYC 9R45, Intel Xeon, Intel Xeon 6975P-C).", "r²SCAN+rVV10 single point, with a search for lower electronic states, 14 runs (80 to 82 atoms): 41 to 204 s each on 16 vCPUs (AMD EPYC, Intel Xeon, Intel Xeon Platinum 8488C).", "search for the step's paths with the learned potential PET-MAD and D3(BJ), 2 runs (82 atoms): 3,225 to 8,191 s each on 16 vCPUs (AMD EPYC).", "starts for a second search with the learned potential PET-MAD and D3(BJ), 2 runs (82 atoms): 190 to 273 s each on 8 vCPUs (AMD EPYC).", "searches for saddles and their ends with a learned potential, and not DFT, 2 runs (82 atoms): 36 to 68 s each on one shared H100.", "r²SCAN+rVV10 relaxation of a molecule in the DFT code, with the learned potential PET-MAD choosing the steps (2 atoms): 11 s on 8 vCPUs (AMD EPYC).", "r²SCAN+rVV10 single point of a molecule in the DFT code, with a search for lower electronic states (2 atoms): 14 s on 8 vCPUs (AMD EPYC).", "r²SCAN+rVV10 search for saddles and their ends in the DFT code, with the learned potential PET-MAD choosing the steps, 2 runs (82 atoms): 1,327 to 1,762 s each on 16 vCPUs (Intel Xeon, Intel Xeon 6975P-C).", "search for the lowest product with the learned potential PET-MAD and D3(BJ) (82 atoms): 108 s on 16 vCPUs (Intel Xeon).", "rev-vdW-DF2 single point, with a search for lower electronic states, 4 runs (80 to 82 atoms): 43 to 91 s each on 16 vCPUs (AMD EPYC, Intel Xeon, Intel Xeon Platinum 8488C).", "RPBE single point, with a search for lower electronic states, 4 runs (80 to 82 atoms): 36 to 54 s each on 16 vCPUs (AMD EPYC, Intel Xeon, Intel Xeon 6975P-C).", "HSE06-D3(BJ) single point, with a search for lower electronic states (82 atoms): 15 s on one H100.", "ωB97M-V single point, with a search for lower electronic states (82 atoms): 32 s on one H100.", "rev-vdW-DF2 single point of a molecule in the DFT code, with a search for lower electronic states (2 atoms): 8 s on 8 vCPUs (AMD EPYC).", "RPBE single point of a molecule in the DFT code, with a search for lower electronic states (2 atoms): 5 s on 8 vCPUs (AMD EPYC).", "HSE06-D3(BJ) single point of a molecule in the DFT code, with a search for lower electronic states (2 atoms): 11 s on 8 vCPUs (AMD EPYC).", "ωB97M-V single point of a molecule in the DFT code, with a search for lower electronic states (2 atoms): 29 s on 8 vCPUs (AMD EPYC).", "HSE06-D3(BJ) single point, with a search for lower electronic states (80 atoms): 15 s on one H200.", "ωB97M-V single point, with a search for lower electronic states (80 atoms): 32 s on one H200.", "HSE06-D3(BJ) single point, with a search for lower electronic states, 2 runs (82 atoms): 202 to 380 s each on 16 vCPUs (AMD EPYC, Intel Xeon).", "ωB97M-V single point, with a search for lower electronic states, 2 runs (82 atoms): 878 to 936 s each on 16 vCPUs (AMD EPYC).", "r²SCAN+rVV10 force constants by finite differences in the DFT code, 7 runs (80 to 82 atoms): 481 to 2,248 s each on 16 vCPUs (Intel Xeon, Intel Xeon 6975P-C).", "r²SCAN+rVV10 force constants by finite differences in the DFT code (2 atoms): 21 s on 8 vCPUs (AMD EPYC).", "rev-vdW-DF2 single points on 4 structures in the DFT code, with a search for lower electronic states (82 atoms): 258 s on 16 vCPUs (Intel Xeon).", "RPBE single points on 4 structures in the DFT code, with a search for lower electronic states (82 atoms): 699 s on 16 vCPUs (Intel Xeon).", "HSE06-D3(BJ) single points on 4 structures in the DFT code, with a search for lower electronic states (82 atoms): 61 s on one H100.", "ωB97M-V single points on 4 structures in the DFT code, with a search for lower electronic states (82 atoms): 175 s on one H100."]}